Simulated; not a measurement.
{"formula": "CaBi6V4O20", "space_group": "P-1", "property": "relaxed structure and formation energy", "method": {"name": "r²SCAN", "program": "dft", "known_error": "On oxides and halides in our tests, it missed measured formation enthalpies by 0.07 eV per atom and volumes by 1% on average. Its competing phases and elements may have used any of our builds. Put on one zero, their energies agreed within 0.13 meV per atom in nine of ten, but about one magnetic run in fifty ended in another state."}, "notes": ["A learned potential took the relaxation's first steps, and DFT finished it. No distortion of lower symmetry was looked for, except any that an order of spins or orbitals brings, so the crystal may be unstable against one.", "The values with spin–orbit coupling rest on a further run, with no atom moved. All the others leave it out. In our tests on four compounds of Pb, formation energies lay 0.12 eV per atom below measured enthalpies on average without the coupling, and 0.03 below with it.", "The hull is built from a list of measured and predicted phases of these elements, in the same method. Most of those were relaxed by a learned potential and then loosely by DFT, which in a few left the potential's cell as it was.", "In our tests the cohesive energies of 22 transition metals missed by 0.4 eV per atom on average, and a compound carries its elements' errors in proportion.", "Without spin–orbit coupling, which lowers free atoms of Tl, Pb, Bi and Po, the cohesive energy is too high.", "A label such as Bi1 counts that element's sites, in the structure's order.", "The formation energy is relative to fcc Ca, rhombohedral Bi, bcc V and O₂ molecules.", "Our list of phases has no other structure of this formula, so none was compared.", "With spin–orbit coupling a gap in r²SCAN is usually too narrow, so it needn't be nearer the real one than the gap without."], "caution": "Some of these results are doubtful; see the notes after them.", "values": {"formation_energy_eV_per_atom": -2.104, "energy_above_hull_meV_per_atom": 0, "cohesive_energy_eV_per_atom": 5.05, "band_gap_eV": 3.1, "gap_is_direct": false, "least_direct_gap_eV": 3.19, "density_g_per_cm3": 6.64, "volume_Å3_per_atom": 14.66, "magnetic_order": "none", "formation_energy_with_spin_orbit_eV_per_atom": -2.01, "band_gap_with_spin_orbit_eV": 2.94, "least_direct_gap_with_spin_orbit_eV": 3.01, "dimensions_of_bonding": 3, "is_polar": false, "nearest_neighbours_Å": {"V–O": 1.7, "Bi–O": 2.11, "Ca–O": 2.36}, "neighbours": {"Ca": "8 O (6 at 2.36 to 2.49 and 2 at 2.91 Å) [2 more O at 3.30 Å]", "Bi1": "6 O (5 at 2.11 to 2.40 and 1 at 2.87 Å)", "Bi2": "6 O at 2.16 to 2.73 Å [1 more O at 3.18 Å]", "Bi3": "8 O at 2.23 to 2.91 Å", "V1 and V2": "4 O at 1.70 to 1.73 Å [VO₄ tetrahedron, angles 103 to 114°]", "O1, O8 and O10": "1 V at 1.70 to 1.72 Å and 2 Bi (1 at 2.29 to 2.44 and 1 at 2.73 to 2.91 Å)", "O2, O3 and O7": "1 V at 1.70 to 1.72 Å, 1 Bi at 2.36 to 2.40 Å and 1 Ca at 2.36 to 2.49 Å", "O4 and O5": "1 V at 1.71 to 1.73 Å and 2 Bi at 2.39 to 2.67 Å", "O6": "3 Bi (1 at 2.11, 1 at 2.23 and 1 at 2.28 Å) and 1 Ca at 2.91 Å", "O9": "4 Bi (3 at 2.16 to 2.28 and 1 at 2.79 Å)"}, "shortest_distances_of_other_pairs_Å": {"Ca–V": 3.17, "Bi–V": 3.43, "Bi–Bi": 3.5, "Ca–Bi": 3.96}, "lowest_mixture_of_other_formulas": [{"formula": "Bi4V2O11", "space_group": "P2_1/c", "share_of_atoms": 0.548, "formation_energy_eV_per_atom": -1.881, "structure_is_from": "the Materials Project"}, {"formula": "CaBiVO5", "space_group": "Pbca", "share_of_atoms": 0.258, "formation_energy_eV_per_atom": -2.522, "structure_is_from": "the Materials Project"}, {"formula": "BiVO4", "space_group": "I4_1/a", "share_of_atoms": 0.194, "formation_energy_eV_per_atom": -2.116, "structure_is_from": "the Materials Project"}], "energy_above_that_mixture_meV_per_atom": -13}, "structure": {"cell": {"a": 7.069, "b": 7.882, "c": 9.441, "alpha": 106.35, "beta": 94.35, "gamma": 112.91}, "sites": [["Ca", "1a", 0, 0, 0], ["Bi", "2i", 0.1975, 0.7113, 0.6714], ["Bi", "2i", 0.3491, 0.1334, 0.5214], ["Bi", "2i", 0.4205, 0.7896, 0.0699], ["V", "2i", 0.0553, 0.2704, 0.7635], ["V", "2i", 0.3363, 0.3845, 0.2543], ["O", "2i", 0.0611, 0.8052, 0.4214], ["O", "2i", 0.0961, 0.2243, 0.2652], ["O", "2i", 0.1181, 0.8355, 0.1341], ["O", "2i", 0.1653, 0.5232, 0.8351], ["O", "2i", 0.2462, 0.1882, 0.7595], ["O", "2i", 0.3366, 0.9094, 0.8939], ["O", "2i", 0.3449, 0.2925, 0.0697], ["O", "2i", 0.3565, 0.6188, 0.3082], ["O", "2i", 0.4488, 0.9651, 0.6286], ["O", "2i", 0.4675, 0.6226, 0.6332]], "relaxed_in": "r²SCAN", "before_relaxation": {"source": "a calculated one from the Materials Cloud three-dimensional crystals database, as copied in the data set Massive Atomic Diversity", "space_group": "P-1", "cell": {"a": 7.04, "b": 7.864, "c": 9.289, "alpha": 105.95, "beta": 95.25, "gamma": 112.41}, "sites": [["Ca", "1a", 0, 0, 0], ["Bi", "2i", 0.1918, 0.7146, 0.6703], ["Bi", "2i", 0.3481, 0.1352, 0.5165], ["Bi", "2i", 0.4262, 0.795, 0.0794], ["V", "2i", 0.0556, 0.2725, 0.7603], ["V", "2i", 0.3396, 0.3862, 0.255], ["O", "2i", 0.064, 0.8073, 0.4293], ["O", "2i", 0.1023, 0.2248, 0.2695], ["O", "2i", 0.1165, 0.8353, 0.1379], ["O", "2i", 0.1614, 0.5235, 0.8322], ["O", "2i", 0.2501, 0.1921, 0.7576], ["O", "2i", 0.3267, 0.9138, 0.8975], ["O", "2i", 0.3445, 0.2926, 0.0684], ["O", "2i", 0.3569, 0.6202, 0.3058], ["O", "2i", 0.4552, 0.9725, 0.6356], ["O", "2i", 0.462, 0.6203, 0.6289]]}}, "notes_on_the_results": {"notes": ["Through its 8 O, Ca shares edges with 6 Bi and 2 V, and corners with 2 V. Through its 6 O, Bi1 shares edges with 1 Ca and 4 Bi, and corners with 4 V. Through its 6 O, Bi2 shares a face with 1 Bi, edges with 3 Bi, and corners with 1 Bi (Bi–O–Bi 127°) and 4 V. Through its 8 O, Bi3 shares a face with 1 Bi, edges with 2 Ca and 3 Bi, and corners with 1 Bi and 5 V. Through its 4 O, V1 shares corners with 1 Ca and 7 Bi. Through its 4 O, V2 shares an edge with 1 Ca, and corners with 6 Bi.", "By learned potentials' estimate, a mixture with Bi₃VO₇ (from OQMD, space group P-1), which is large and not calculated here, lies about 3 meV per atom below the lowest calculated mixture of competing phases. The estimate rests on a structure that a learned potential relaxed, and DFT didn't.", "No moments survive from a start with parallel spins.", "The band gap is indirect, from the zone-boundary point k = (0, 0.5, 0) to a point near k = (0.14, 0.07, −0.48). The least direct gap lies at a point near k = (0.23, 0.09, −0.35). Here k is in the reciprocal axes of the conventional cell.", "Its band edges weren't searched for again with spin–orbit coupling, so its gap with that may be too wide.", "Without spin–orbit coupling, a wide gap in r²SCAN of an oxide of Bi is typically within about 10% of the measured edge of absorption."]}, "run_times": {"relaxation_and_ground_state": ["The learned potential PET-OMat, first guess at the structure, which DFT may not use (31 atoms): 13 s on 4 vCPUs (AMD EPYC).", "r²SCAN single point, 2 runs (31 atoms): 16 s (24 k-points, spin-polarised) and 23 s (100 k-points) on 16 vCPUs (AMD EPYC).", "r²SCAN single point (31 atoms, 18 k-points): 16 s on 4 vCPUs (AMD EPYC).", "r²SCAN relaxation (31 atoms, 24 k-points, 8 steps): 15 s on 16 vCPUs (AMD EPYC).", "r²SCAN single point with band energies, 3 runs (31 atoms, 24 k-points): from 21 s (bands at 60 k-points) to 32 s (bands at 107 k-points) on 16 vCPUs (AMD EPYC), summing to 76 s.", "r²SCAN+SOC single point with band energies (31 atoms, 18 k-points, bands at 16 k-points): 33 s on 16 vCPUs (AMD EPYC).", "Together these used 45 vCPU-minutes."]}}